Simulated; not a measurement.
{"formula": "K3Sm2SbTe6", "space_group": "C2/m", "property": "Bader charges", "method": {"name": "r²SCAN+rVV10, with Bader's analysis of the density", "program": "our DFT code", "known_error": "In our tests on ten compounds of lanthanides with 4f in the core, our DFT code's charge on the lanthanide was 0.03 to 0.08 e higher than VASP's, and no other element's differed by more."}, "notes": ["A Bader charge is not an oxidation state: in a salt it's usually smaller, and in an alloy it also counts how the atoms share the space.", "Our own script averages the atoms' charges, and gives any maximum of the density on a bond between two like atoms of a non-metal or metalloid to those atoms.", "The values leave out spin–orbit coupling.", "The remaining notes are on the crystal's structure and ground state.", "Sm is calculated as trivalent, with its 4f electrons held in the core, so their moment and levels are left out. Its PAW file is pslibrary's, regenerated with an added f projector that was set by agreement with VASP.", "Sm's empty 4f level may really lie below the conduction band, and narrow the gap.", "The gap in r²SCAN+rVV10 is usually too narrow, unless a real 4f level lies inside it.", "With spin–orbit coupling a gap in r²SCAN+rVV10 is usually too narrow, so it needn't be nearer the real one than the gap without.", "The ground state's values with spin–orbit coupling are our DFT code's without it, plus the changes that VASP finds in r²SCAN, since our DFT code can't add it with our PAW files that hold 4f electrons in the core."], "caution": "The crystal's structure or ground state is in some doubt; see the notes after the results.", "values": {"mean_charges_e": {"K": 0.79, "Sm": 1.77, "Sb": 0.77, "Te": -1.11}, "mean_basin_volumes_Å3": {"K": 22.4, "Sm": 20.3, "Sb": 25.1, "Te": 49.4}}, "structure": {"cell": {"a": 7.831, "b": 13.562, "c": 8.501, "beta": 107.89}, "sites": [["K", "2a", 0, 0, 0], ["K", "4g", 0, 0.3323, 0], ["Sm", "4h", 0, 0.1665, 0.5], ["Sb", "2d", 0, 0.5, 0.5], ["Te", "4i", 0.2435, 0, 0.7128], ["Te", "8j", 0.2347, 0.3361, 0.7126]], "relaxed_in": "r²SCAN+rVV10", "starting_structure": "a calculated one from the Alexandria database"}, "ground_state": {"method": "r²SCAN+rVV10", "program": "our DFT code", "energy_above_hull_meV_per_atom": 5, "magnetic_order_without_4f_moments": "none"}, "notes_on_the_results": {"notes": ["The remaining notes are on the crystal's structure and ground state.", "The ground state's band edges weren't searched for again with spin–orbit coupling, so its gap with that may be too wide."]}, "run_times": {"this_property": ["Our DFT code, r²SCAN+rVV10 single point with Bader charges (12 atoms, 100 k-points): 20 s on 16 vCPUs (Intel Xeon)."]}}